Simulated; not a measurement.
{"step": "Mo(acac)2* + H* → Mo(acac)* + Hacac*", "abbreviations": {"Hacac": "acetylacetone (enol), C5H8O2", "acac": "acetylacetonate, C5H7O2"}, "face": "Mo(111)", "about": "Part of a network of reactions for the thermal atomic layer deposition of Mo on itself. The slab was cut from the crystal at rev-vdW-DF2's lattice (a = 3.149 Å), and is 9.7 Å thick, with its lowest 50% of atoms held. In rev-vdW-DF2 its surface energy is 8% above that of the lowest face that was tried, (110). In rev-vdW-DF2's tests of this slab with Cl, CO and an adatom, a finer k-mesh than the energies' moved an energy of adsorption by up to 0.03 eV (1.5%), a wider cell (where the site was the same) by 0.010 eV (0.6%), and more held layers by 0.06 eV (3.7%), where the percentages are of those energies' mean size.", "method": "Plane-wave PAW DFT in our DFT code. rev-vdW-DF2 made the structures and vibrations, from starts that learned potentials proposed, and r²SCAN+rVV10, optB88-vdW and RPBE are single points on those structures. optB88-vdW is close kin to rev-vdW-DF2, so their agreement shows little, and RPBE has no dispersion, so it binds large fragments too weakly. A star marks what is adsorbed. Each fragment is alone in its cell on a clean face, where a film that grows is crowded and rough. Energies are electronic, with no zero-point energy unless they say so. The slab is Mo108, with its lowest 54 atoms held, in a cell of 1.55 nm² by 27.5 Å, with a dipole correction. Its k-mesh is 2×2 shifted for structures and 2×2 shifted for energies, which are extrapolated from a Gaussian smearing of 0.2 eV. Each energy had a search for lower electronic states. rev-vdW-DF2's also tested for a magnet, and the other methods have spin only where it found one. Wavenumbers are with the slab held still, so by the reduced mass the stretch of a bond to one of its atoms is too low, by up to about half where that atom is much the lighter. Reactants and products are each at their lowest found, and apart, from runs that aren't among those timed here. Atoms count as bonded within 1.22 times the sum of their covalent radii plus 0.1 Å, and hollows of different stacking aren't told apart.", "search": "The learned potential PET-MAD began 64 scans, and refined the lowest. DFT tried 1 of the lowest paths, and a lower one may exist. Moves between sites and conformers are taken to be faster than the step. One calculator jumped between all these structures, which is the likely cause of any warning on its trajectory's energy.", "known_errors": ["Against 15 barriers of small molecules on Ru, Rh, Ir and NiAl, derived from measurements (three are those of functionals that match molecular beams, one of them RPBE), the mean absolute error was 0.41 eV (46% of the mean size) in rev-vdW-DF2, 0.50 (55%) in r²SCAN+rVV10, 0.35 (39%) in optB88-vdW and 0.16 (18%) in RPBE. On average rev-vdW-DF2 put the 7 from the gas 0.56 eV (77%) too low, the 5 splittings on the surface 0.29 eV (31%) too low and the 3 recombinations 0.28 eV (22%) too high. In rev-vdW-DF2, 29 differences between them of over 0.2 eV (0.87 on average) were 58% off, and 86% had the right sign. So rev-vdW-DF2 missed our pass mark (0.2 eV and 25%, with differences under 50% off and 85% right in sign). RPBE met it. Trends between faces are barely tested. No measured case had a halogen, a precursor or a large ligand, or was on Mo or a silicide.", "In all 26 whole reactions that were checked against tabulated enthalpies (of metal halides, carbonyls and RuO₄), all four methods put the way from the gaseous precursor to the film too far uphill, by a mean 1.6 to 1.9 eV a molecule (47% to 57% of the mean size). Their spread doesn't show this error, and how it's shared among the steps is unknown.", "A random 162 steps were searched again on PET-MAD alone, about three times as hard and from another seed. In rev-vdW-DF2 its top was over 0.1 eV lower (about 14% of a typical barrier) in 24, and that much higher in 11. Only 10 of the lower ones were converged saddles that lead to the products, and those were at most 0.5 eV lower.", "As a test of the program alone, VASP made r²SCAN+rVV10 single points on the same structures for 1099 steps of smaller fragments without spin. Its barriers differed from our DFT code's by a mean 0.004 eV (0.6% of their mean size), and by at most 0.03."], "outcome": "On the lowest proposed path DFT couldn't converge this step's saddle, so the barrier is only an estimate, which may be too high or too low. The top is no stationary point: DFT relaxed it with its reacting coordinates held where PET-MAD's path was highest, and with springs on any other bond within the adsorbate that was about to part. Its distances from the slab were held too, as a first relaxation slid away from that point or was otherwise unsound. ", "reaction_energy_eV": {"rev-vdW-DF2": 0.88, "r²SCAN+rVV10": 0.95, "optB88-vdW": 0.93, "RPBE": 0.88, "range": "0.07 eV, 8% of their mean size (0.07 eV without RPBE)", "signs": "agree"}, "in_rev-vdW-DF2": {"apart": {"Mo(acac)2*": "Mo to 7 Mo; C to 1 Mo (×4); O to 1 Mo (×4); C to 2 Mo (×2)", "H*": "H to 2 Mo", "Mo(acac)*": "Mo to 7 Mo; C to 1 Mo (×2); O to 1 Mo (×2); C to 2 Mo", "Hacac*": "C to 2 Mo (×2); O to 1 Mo (×2); C to 1 Mo"}, "at_the_top": {"bonds_to_the_slab_Å": {"Mo1–Mo(s)": [2.35, 2.64, 2.64, 3.3], "C6–Mo(s)": [2.5], "O7–Mo(s)": [2.09, 2.46], "C8–Mo(s)": [2.25, 2.48], "C10–Mo(s)": [2.31, 2.42], "O15–Mo(s)": [2.21], "C20–Mo(s)": [2.27], "O21–Mo(s)": [2.19], "C22–Mo(s)": [2.27, 2.57], "C24–Mo(s)": [2.35, 2.43], "O29–Mo(s)": [2.08]}, "own_bonds_Å": {"C2–C6": 1.52, "C6–O7": 1.39, "C6–C8": 1.47, "C8–C10": 1.48, "C10–C11": 1.51, "C10–O15": 1.47, "C16–C20": 1.52, "Mo1–O21": 2.05, "C20–O21": 1.4, "C20–C22": 1.48, "C22–C24": 1.48, "C24–C25": 1.51, "Mo1–O29": 2.09, "C24–O29": 1.41}, "bader_charge_e": -2.77, "bader_charges_e": {"Mo1": 0.53, "C2": 0.03, "C6": 0.37, "O7": -1.12, "C8": -0.28, "C10": 0.1, "C11": -0.04, "O15": -1.04, "C16": 0.02, "C20": 0.31, "O21": -1.11, "C22": -0.28, "C24": 0.23, "C25": 0.03, "O29": -1.06}, "work_function_eV": {"clean": 4.27, "with_it": 3.69}, "d_band_centre_of_the_bonded_atoms_when_clean_eV": -0.14, "largest_move_of_a_slab_atom_Å": 0.25, "wavenumbers_cm-1": "69 72 77 89 94 108 117 144 153 176 186 196 209 214 234 244 253 264 272 274 287 290 301 323 343 360 371 377 426 432 451 455 477 506 528 550 602 626 718 721 758 794 795 813 903 914 973 981 985 988 992 1010 1018 1035 1044 1101 1117 1152 1187 1192 1221 1307 1322 1328 1337 1345 1349 1391 1406 1411 1416 1417 1419 1421 1431 2785 2815 2852 2860 2865 2878 2886 2905 2917 2921 2973 2983 3005 3012 3299"}}, "notes": ["Whatever has over nine atoms other than H is in a wider cell than the rest. Each energy is taken against its own cell's clean slab."], "run_times": ["a search for a fragment's poses with the learned potential PET-MAD (137 atoms): 1,533 s on 16 vCPUs (AMD EPYC).", "a search for a step's saddles with the learned potential PET-MAD (138 atoms): 2,018 s on 16 vCPUs (Intel Xeon).", "rev-vdW-DF2 search for a saddle and its ends in our DFT code, with the learned potential PET-MAD choosing the steps (138 atoms): 10,217 s on 16 vCPUs (Intel Xeon).", "rev-vdW-DF2 relaxation of a slab in our DFT code (108 atoms): 110 s on 16 vCPUs (AMD EPYC).", "rev-vdW-DF2 single point on a slab in our DFT code, with a search for lower electronic states, 3 runs (108 to 138 atoms): 54 to 1,056 s each on 16 vCPUs (AMD EPYC).", "r²SCAN+rVV10 single point on a slab in our DFT code, with a search for lower electronic states, 2 runs (108 to 138 atoms): 306 to 330 s each on 16 vCPUs (AMD EPYC, Intel Xeon).", "optB88-vdW single point on a slab in our DFT code, with a search for lower electronic states, 2 runs (108 to 138 atoms): 64 to 81 s each on 16 vCPUs (AMD EPYC).", "RPBE single point on a slab in our DFT code, with a search for lower electronic states, 2 runs (108 to 138 atoms): 70 to 96 s each on 16 vCPUs (AMD EPYC).", "rev-vdW-DF2 relaxation of a held top in our DFT code, with the learned potential PET-MAD choosing the steps (138 atoms): 214 s on 16 vCPUs (AMD EPYC).", "rev-vdW-DF2 force constants of an adsorbate by finite differences in our DFT code, 5 runs (138 atoms): 1,426 to 2,321 s each on 16 vCPUs (AMD EPYC, Intel Xeon)."]}